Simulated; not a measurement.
{"formula": "AgGa4Al7", "space_group": "P-3m1", "property": "orbital make-up of the electronic states", "method": {"name": "r²SCAN, with Löwdin's projections of the states", "program": "our DFT code", "known_error": "In our tests on 61 crystals, our DFT code and VASP agreed within 0.05 eV on a centre and 1 point on a share nine times in ten, but another choice of orbitals often changes a share by 10 to 60% of itself, and typically moves a centre by 0.1 eV, or by 0.3 for an early metal's d and 0.7 for a metal's p."}, "notes": ["Our DFT code projects the states on free atoms' orbitals, made orthogonal by Löwdin's method, and our own script averages over energy, so counts and shares are approximate.", "A shell's centre is the mean energy of the middle 80% of its filled states, over all its element's atoms, and its marks are the means around their 10% and 90% points. Its count includes its share of the bonds, so a formally empty shell has one too.", "Energies are from the Fermi level, and states are counted down to −12 eV, or −17 for Ga 4s, Ga 4p and Al 3p. A shell may have gaps between its marks, so its centre is a mean and needn't be a level. Weight in a distant band can pull a mark far out, and the centre too.", "Densities of states are of both spins, and are converged to about 5%, except beside narrow peaks and in dips. Those at the Fermi level are averaged over about 0.1 eV, so beside a steep edge they take in its tail.", "The rest of the states lies in shells that aren't named, such as most elements' outer s, or in no orbital, as between the atoms. Most metals' empty p shells aren't projected on, so their neighbours' counts and shares take in part of that weight."], "structure": {"cell": {"a": 2.884, "c": 27.327}, "sites": [["Ag", "1a", 0, 0, 0], ["Ga", "2d", "1/3", "2/3", 0.1658], ["Ga", "2d", "1/3", "2/3", 0.4158], ["Al", "1b", 0, 0, 0.5], ["Al", "2c", 0, 0, 0.2492], ["Al", "2d", "1/3", "2/3", 0.6682], ["Al", "2d", "1/3", "2/3", 0.9174]], "relaxed_in": "r²SCAN", "starting_structure": "a calculated one from the Alexandria database"}, "values": {"filled_shells": {"Ag 4d": {"electrons_per_atom": 9.8, "centre_eV": -5.78, "lower_mark_eV": -7.1, "upper_mark_eV": -4.3}, "Ga 4s": {"electrons_per_atom": 1.2, "centre_eV": -5.58, "lower_mark_eV": -10.7, "upper_mark_eV": -1.0}, "Ga 4p": {"electrons_per_atom": 2.0, "centre_eV": -4.58, "lower_mark_eV": -9.6, "upper_mark_eV": -0.8}, "Al 3p": {"electrons_per_atom": 2.0, "centre_eV": -4.6, "lower_mark_eV": -9.2, "upper_mark_eV": -0.9}}, "states_at_the_fermi_level_per_eV_per_atom": 0.37, "mean_states_per_eV_per_atom_in_ranges_from_the_fermi_level": {"−1.5 to 0 eV": 0.34, "−0.3 to 0 eV": 0.37, "0 to 0.3 eV": 0.36, "0 to 1.5 eV": 0.36}, "shares_at_the_fermi_level_percent": {"Al 3p": 39, "Ga 4p": 23, "Ga 4s": 11, "Ag 4d": 1, "the rest": 27}, "states_at_the_fermi_level_per_eV_per_atom_of_its_element": {"Ag 4d": 0.057, "Ga 4s": 0.12, "Ga 4p": 0.25, "Al 3p": 0.25}}, "ground_state": {"method": "r²SCAN", "program": "our DFT code", "energy_above_hull_meV_per_atom": 67, "magnetic_order": "none"}, "notes_on_the_results": {"notes": ["Within 1.5 eV of the Fermi level the density of states, per eV and atom and averaged over about 0.1 eV, is highest (0.38) at −0.15 eV. Within 1.5 eV of the Fermi level it is lowest (0.28) at the lower end of that range."]}, "run_times": {"this_property": ["Our DFT code, r²SCAN single point with density of states (12 atoms, 588 k-points, 2,028-point k-mesh for the density of states): 13 s on 16 vCPUs (AMD EPYC)."]}}